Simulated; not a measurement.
{"formula": "ZrSiTe", "space_group": "P4/nmm", "property": "vacancy", "of": {"defect": "Si vacancy", "charge": 0}, "method": {"name": "r²SCAN+rVV10 supercell, relaxed in a fixed cell", "program": "dft", "known_error": "In 25 pure metals the vacancy's energy was 0.3 eV from the measured one on average and up to 1.1 eV off; no alloy or metallic compound was checked, and of magnetic compounds only two oxides, whose O vacancies were 0.3 and 0.9 eV too high."}, "notes": ["It is in a supercell of 48 atoms that repeats every 10.4 Å.", "In the compound the chemical potential of Si is at most its element's, and wherever it is lower, the vacancy costs less by as much.", "The values leave out spin–orbit coupling."], "caution": "Some of these results are doubtful; see the notes after them.", "values": {"formation_energy_with_its_atom_put_in_its_element_eV": 2.35, "the_same_with_no_atom_moved_eV": 2.53, "element_as": "Si (space group Fd-3m)", "change_of_net_moment_muB": 0.0}, "structure": {"origin_choice": 2, "cell": {"a": 3.683, "c": 9.877}, "sites": [["Zr", "2c", 0.25, 0.25, 0.2156], ["Si", "2a", 0.75, 0.25, 0], ["Te", "2c", 0.25, 0.25, 0.6485]], "relaxed_in": "r²SCAN+rVV10", "starting_structure": "a measured one from the Crystallography Open Database"}, "ground_state": {"method": "r²SCAN+rVV10", "program": "dft", "energy_above_hull_meV_per_atom": 0, "magnetic_order": "none"}, "notes_on_the_results": {"notes": ["The energy with no atom moved is rough, since it adds the gain by relaxing as found on the relaxation's coarser k-points.", "Relaxing moves the nearest atoms: 4 Si by 0.05 Å outwards; 4 Zr by 0.01 Å outwards.", "The final run's finer k-points raised the vacancy's energy by 0.10 eV, which is included. A learned potential (PET-OMat) gave DFT its first guess, and found no other low minimum by pushing the atoms around this vacancy."]}, "run_times": {"this_property": ["The learned potential PET-OMat, relaxations of a supercell with a vacancy (47 atoms, 1 defect position): 19 s on 16 vCPUs (Intel Xeon).", "r²SCAN+rVV10 relaxation in a fixed cell, 2 runs (16 k-points): 20 s (48 atoms, 4 steps) and 21 s (47 atoms, 5 steps) on 16 vCPUs (AMD EPYC).", "r²SCAN+rVV10 single point, 4 runs (47 atoms): from 14 s (16 k-points) to 41 s (147 k-points) on 16 vCPUs (AMD EPYC), summing to 1.7 min.", "r²SCAN+rVV10 single point, 2 runs (6 atoms): 5 s (128 k-points) and 11 s (1,176 k-points) on 4 vCPUs (AMD EPYC).", "Together these used 45 vCPU-minutes.", "Its runs, timed or not, include those on the perfect crystal, but not any shared ones behind its element's energy."]}}